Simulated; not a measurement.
{"formula": "Y5Ga2Al", "space_group": "I4/mcm", "property": "magnetic ground state among collinear orders", "method": {"name": "r²SCAN", "program": "dft", "known_error": "On metals with no moment on V to Ni or in an f shell in our tests, it told rightly whether a magnet has a net moment or is an antiferromagnet in 4 of 7, gave moments to 7 of 18 that have no magnetic order, and made weak magnets' moments several times too large. Its competing phases and elements may have used any of our builds. Put on one zero, their energies agreed within 0.13 meV per atom in nine of ten, but about one magnetic run in fifty ended in another state."}, "notes": ["The moments are spins alone, and a site's is that within a sphere whose radius is about 0.4 of its atom's shortest bond.", "A label such as Y2 counts that element's sites, in the structure's order.", "The polarisation is averaged over about 0.1 eV."], "caution": "Some of these results are doubtful; see the notes after them.", "values": {"magnetic_order": "ferromagnetic", "kind_of_order_is_decided_in_this_method": false, "net_moment_μB_per_formula_unit": 0.86, "magnetisation_T": 0.047, "site_moments_μB": {"Y2": 0.07}, "spin_polarisation_at_fermi_level_percent": 5, "list_of_orders": [{"order": "parallel spins", "energy_meV_per_magnetic_atom": 0}, {"order": "no moments", "energy_meV_per_magnetic_atom": 1.4}]}, "structure": {"cell": {"a": 7.705, "c": 14.249}, "sites": [["Y", "4c", 0, 0, 0], ["Y", "16l", 0.1697, 0.6697, 0.1449], ["Ga", "8h", 0.3783, 0.8783, 0], ["Al", "4a", 0, 0, 0.25]], "relaxed_in": "r²SCAN", "starting_structure": "a calculated one from the Alexandria database"}, "ground_state": {"method": "r²SCAN", "program": "dft", "energy_above_hull_meV_per_atom": 0}, "notes_on_the_results": {"notes": ["By their coarse meshes of k-points, the list's energies can be several meV off.", "The magnetic order is undecided, since the lowest states are too close to rank with confidence. One of them has no moments, and the values are for another. DFT often gives a metal weak moments that the real one lacks, so this one's may not be real.", "No state is clearly lower than this one, of those found from seven collinear starts. The list's distances and energies, per magnetic atom, are from rougher runs with fewer k-points, on the structure relaxed from parallel spins. With the full k-points, and relaxed only where that promised a gain, the best other state lies 2.7 meV per magnetic atom higher. One rougher run, whose opposed spins are slight within the atomic spheres, ended 1.5 meV per magnetic atom below parallel spins, and isn't counted among the other states. The atoms that count as magnetic here are 4/5 of the Y."]}}